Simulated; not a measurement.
{"formula": "CaAl2", "space_group": "Fd-3m", "property": "the elastic constants, and the bulk, shear and Young's moduli", "method": {"name": "small strains, starting from the crystal as relaxed in vdW-DF2", "program": "VASP 6.6.1", "run_in": "vdW-DF2", "as_run": ["VASP strained the relaxed crystal, in vdW-DF2."], "in_general": "The cell is strained slightly along each independent direction, its atoms are relaxed, and the elastic constants are read from the stresses, in the ground state's own method and magnetic order. The moduli are Hill's means for a dense polycrystal at 0 K. They say how a perfect crystal gives at first, and nothing of when it yields or breaks. Our DFT code, VASP or ABINIT gives the forces and stresses, and our own scripts fit the constants to them. Outside our DFT code they also relax the atoms, and they correct VASP's stress for its cutoff."}, "notes": ["VASP strained the relaxed crystal, in vdW-DF2."], "structure": {"origin_choice": 2, "cell": {"a": 8.068}, "sites": [["Ca", "8a", 0.125, 0.125, 0.125], ["Al", "16d", 0.5, 0.5, 0.5]], "relaxed_in": "vdW-DF2", "starting_structure": "a measured one from the Crystallography Open Database"}, "values": {"bulk_modulus_in_GPa": 50, "shear_modulus_in_GPa": 35, "Young's_modulus_in_GPa": 85}, "notes_on_the_results": {"notes": ["Elastic constants in GPa (atoms relaxed under strains of about 2%): C₁₁ = 98.6, C₁₂ = 26.4, C₄₄ = 33.7.", "A polycrystal, by Hill's mean: bulk modulus 50.5 GPa, shear modulus 34.7 GPa, Young's modulus 84.6 GPa, Poisson's ratio 0.22."]}, "run_times": {"this_calculation": ["The learned potential PET-OMat, finite-difference Hessian to precondition DFT's relaxation, 2 runs (6 atoms): 8 s each on 4 vCPUs (AMD EPYC).", "VASP, vdW-DF2 relaxation in a fixed cell for the elastic constants, 2 runs (6 atoms, 12×12×12 k-mesh, 2 steps): 5.3 to 5.6 min each on 16 vCPUs (AMD EPYC).", "Together these used 2.9 vCPU-hours."]}}